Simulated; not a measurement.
{"formula": "C8H20Cl3NPd", "space_group": "C2/m", "property": "refractive index and optical absorption", "method": {"name": "r²SCAN+rVV10 by independent particles, moved to HSE06's gap, without excitons, local fields, phonons or spin–orbit coupling", "program": "dft", "known_error": "In our tests on three crystals of molecules or rare-gas atoms the refractive index was 6 to 9% too high, partly because their relaxed cells are denser than the measured ones."}, "notes": ["If this gap lies between the filled and the empty d levels of Pd, excitations within that shell can absorb light far below it.", "The onsets rest on HSE06's gap, which is too narrow in such crystals, and leave out excitons, which lower a real edge and so take back much of that error, or reverse it. In our two tests, that gap lay 0.3 and 0.4 eV above the measured edge of absorption.", "Coordinates of k are in the reciprocal axes of the conventional cell."], "caution": "Some of these results are doubtful; see the notes after them.", "structure": {"cell": {"a": 14.985, "b": 12.067, "c": 8.554, "beta": 121.55}, "sites": [["N", "4i", 0.247, 0, 0.3004], ["H", "4i", 0.1312, 0, 0.8302], ["H", "4i", 0.1993, 0, 0.6552], ["H", "8j", 0.1148, 0.0731, 0.0774], ["H", "8j", 0.1277, 0.4048, 0.5006], ["H", "8j", 0.1367, 0.0727, 0.3483], ["H", "8j", 0.1367, 0.4119, 0.7135], ["H", "8j", 0.1759, 0.2256, 0.6454], ["H", "8j", 0.1974, 0.4268, 0.3375], ["H", "8j", 0.217, 0.2226, 0.1484], ["H", "8j", 0.2117, 0.2245, 0.3496], ["H", "8j", 0.2532, 0.4264, 0.0199], ["Pd", "4g", 0, 0.3587, 0], ["C", "4i", 0.1626, 0, 0.0988], ["C", "4i", 0.1874, 0, 0.3992], ["C", "4i", 0.2012, 0, 0.9676], ["C", "4i", 0.2532, 0, 0.6059], ["C", "8j", 0.182, 0.3997, 0.6484], ["C", "8j", 0.2369, 0.289, 0.7032], ["Cl", "4i", 0.4781, 0, 0.1626], ["Cl", "8j", 0.0158, 0.2306, 0.8181]], "relaxed_in": "r²SCAN+rVV10", "starting_structure": "a measured one from the Crystallography Open Database"}, "values": {"refractive_index_at_long_wavelengths": 1.66, "electronic_permittivity": 2.77, "refractive_index_at_589_nm": 1.69, "refractive_index_at_589_nm_by_polarisation": {"nearly perpendicular to the bc plane": 1.58, "at 7° from c": 1.73, "along b": 1.76}, "birefringence_at_long_wavelengths": 0.149, "birefringence_at_589_nm": 0.177, "abbe_number": 29, "onset_of_direct_absorption_at_1_per_μm_eV": 3.71, "onset_above_band_gap_eV": 0.36, "onset_of_direct_absorption_at_10_per_μm_eV": 4.31, "direct_absorption_at_589_nm_per_μm": 0, "efficiency_of_an_ideal_solar_cell_0.5_μm_thick_by_direct_absorption_percent": 0.4}, "ground_state": {"method": "r²SCAN+rVV10", "program": "dft", "energy_above_hull_meV_per_atom": 72, "magnetic_order": "none"}, "notes_on_the_results": {"notes": ["Every transition is moved up by 1.43 eV, which makes the least direct gap 3.38 eV, as in HSE06. The band gap in HSE06 is 3.35 eV, and without phonons nothing is absorbed between the two.", "The transition across r²SCAN+rVV10's least direct gap, at the zone-boundary point k = (1, 0, −0.5), is forbidden or nearly so: its Kane energy 2|p|²/m is under 0.01 eV. The first transition at that point whose mean Kane energy is 1 eV or more lies 1.81 eV higher.", "Direct absorption that is under 1 per μm, but can still matter in a thick piece, begins at the least direct gap of 3.38 eV.", "Some polarisation reaches 1 per μm at 3.68 eV, but from 4.82 to 5.14 eV none does, and only at 6.51 eV do they all. The first polarisation lies at 11° from c and the last nearly perpendicular to the bc plane, 86° apart. In between, the strongest absorption falls back to 0.00 per μm, at 4.20 eV.", "Up to 10 eV, the mean ε₂, smoothed by 0.1 eV, has 6 peaks, of which the lowest in energy and the most prominent are 0.19 at 3.9 eV, 2.0 at 5.2 eV, 3.0 at 5.7 eV and 2.1 at 6.5 eV.", "A weaker band lies below the main absorption, and the onset at 1 per μm may be either's.", "The remaining notes are on the crystal's structure and ground state.", "Its volume ends 5% smaller than in the measured structure from which it began. The calculation leaves out thermal and zero-point expansion.", "In our tests on crystals of molecules, so narrow a gap in r²SCAN+rVV10 was typically 25 to 40% narrower than HSE06's."]}, "run_times": {"this_property": ["HSE06 single point with band energies (66 atoms, 18 k-points, bands at 5 k-points): 43 s on 32 vCPUs (Intel Xeon).", "r²SCAN+rVV10 single point with independent-particle optics (66 atoms, 32 k-points, 266 bands, k·p interpolation between the k-points): 31 s on 16 vCPUs (AMD EPYC).", "r²SCAN+rVV10 single point with independent-particle optics (66 atoms, 32 k-points, 1 k-point for the optics, 96 empty bands): 30 s on 16 vCPUs (Intel Xeon).", "Together these used 39 vCPU-minutes."]}}